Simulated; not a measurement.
{"formula": "K3NaOs2O8", "space_group": "P-3m1", "property": "Bader charges", "method": {"name": "r²SCAN, with Bader's analysis of the density", "program": "our DFT code", "known_error": "In our tests on over 100 crystals, our DFT code's and VASP's mean charges of an element differed by 0.01 e in the median, and by about 0.3 e at most, in perchlorates, where our DFT code's match a calculation with all the electrons."}, "notes": ["A Bader charge is not an oxidation state: in a salt it's usually smaller, and in an alloy it also counts how the atoms share the space.", "Our own script averages the atoms' charges, and gives any maximum of the density on a bond between two like atoms of a non-metal or metalloid to those atoms.", "The values leave out spin–orbit coupling.", "The remaining notes are on the crystal's structure and ground state.", "With spin–orbit coupling a gap in r²SCAN is usually too narrow, so it needn't be nearer the real one than the gap without.", "The magnetic orders were compared without spin–orbit coupling, which is strong on Os, and can change which is lowest.", "r²SCAN can choose the wrong magnetic order, or give one to a crystal that really has none."], "caution": "The crystal's structure or ground state is in some doubt; see the notes after the results.", "structure": {"cell": {"a": 5.94, "c": 7.673}, "sites": [["K", "1a", 0, 0, 0], ["K", "2d", "1/3", "2/3", 0.3568], ["Na", "1b", 0, 0, 0.5], ["Os", "2d", "1/3", "2/3", 0.7953], ["O", "2d", "1/3", "2/3", 0.0256], ["O", "6i", 0.1744, 0.8256, 0.6973]], "relaxed_in": "r²SCAN", "starting_structure": "a calculated one, made by putting other elements into a structure from the Materials Project or the Crystallography Open Database and relaxing it with the learned potential PET-OMat"}, "values": {"mean_charges_e": {"K": 0.87, "Na": 0.9, "Os": 2.3, "O": -1.02}, "mean_basin_volumes_Å3": {"K": 19.4, "Na": 8.0, "Os": 14.0, "O": 17.5}}, "ground_state": {"method": "r²SCAN", "program": "our DFT code", "energy_above_hull_meV_per_atom": 62, "magnetic_order": "antiferromagnetic"}, "notes_on_the_results": {"notes": ["The remaining notes are on the crystal's structure and ground state.", "Without a U, the gap in r²SCAN of a compound with moments on an open d shell can be several times too narrow."]}, "run_times": {"this_property": ["Our DFT code, r²SCAN single point with Bader charges (28 atoms, 144 k-points, spin-polarised): 18 s on 16 vCPUs (AMD EPYC)."]}}